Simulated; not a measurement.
{"formula": "Pr5Ir4Sn10", "space_group": "P4/mbm", "property": "Mössbauer parameters", "of": {"nucleus": "193Ir"}, "method": {"name": "r²SCAN", "program": "our DFT code", "known_error": "These runs use's own PAW data, which differ from the ground state's."}, "notes": ["Spin–orbit coupling is left out, which can move the gradients at and beside Ir and Sn. In our tests it moved some heavy elements' by next to nothing, and Bi's in Bi₂Se₃ by over half.", "The remaining notes are on the crystal's structure and ground state.", "Pr is calculated as trivalent, with its 4f electrons held in the core, so their moment and levels are left out. Its PAW file is pslibrary's, regenerated with an added f projector that was set by agreement with VASP.", "The ground state's values with spin–orbit coupling are our DFT code's without it, plus the changes that VASP finds in r²SCAN, since our DFT code can't add it with our PAW files that hold 4f electrons in the core."], "values": {"sites": {"Ir": {"isomer_shift_mm_per_s": -0.59, "quadrupole_splitting_mm_per_s": 1.41, "Vzz_1e21_V_per_m2": 8.49, "asymmetry": 0.71, "Vzz_axis": "at right angles to c (towards a neighbouring Sn)"}}}, "structure": {"cell": {"a": 14.115, "c": 4.681}, "sites": [["Pr", "2a", 0, 0, 0], ["Pr", "4h", 0.1114, 0.6114, 0.5], ["Pr", "4h", 0.3232, 0.8232, 0.5], ["Ir", "8i", 0.0269, 0.2454, 0], ["Sn", "4g", 0.4294, 0.9294, 0], ["Sn", "8i", 0.1553, 0.8014, 0], ["Sn", "8j", 0.0031, 0.1632, 0.5]], "relaxed_in": "r²SCAN", "starting_structure": "a calculated one from the Materials Project"}, "ground_state": {"method": "r²SCAN", "program": "our DFT code", "energy_above_hull_meV_per_atom": 0, "magnetic_order_without_4f_moments": "none"}, "notes_on_the_results": {"notes": ["The parameters are for atoms at rest. Velocities are for the γ ray of 73 keV. The splitting has the sign of eQVzz, for the ground level's tabulated quadrupole moment Q of +751 mb (Stone, IAEA, INDC(NDS)-0833, 2021).", "By Löwdin's projections in our DFT code, Ir's d orbitals hold 8.21 electrons, and dxy + dx²−y² − (dxz + dyz)/2 − dz² is +0.05, with z along the axis of Vzz. These counts move charge from anions to cations, so they compare only between sites with like neighbours, and to about 0.03 electron. A positive imbalance makes Vzz more positive, but uneven p orbitals, which aren't counted, often outweigh it.", "The isomer shift is against Ir metal, from the density at the nucleus by a straight line that is fitted to the measured shifts of 7 sites. So few sites make the known error itself unsure, and five of them are complex ions, which we calculated in salts of our own choice. Any hyperfine field from the 4f moments of Pr is left out."]}, "run_times": {"this_property": ["Our DFT code, r²SCAN single point with electric field gradients (38 atoms, 108 k-points): 8.9 min on 4 vCPUs (Intel Xeon).", "Our DFT code, r²SCAN single point with electric field gradients on a coarser k-mesh as a check (38 atoms, 81 k-points): 3.8 min on 4 vCPUs (Intel Xeon).", "Our DFT code, r²SCAN single point (38 atoms, 108 k-points): 56 s on 16 vCPUs (AMD EPYC).", "Together these used 66 vCPU-minutes."]}}